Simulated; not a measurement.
{"material": "amorphous Sn₆₆Ga₁₈In₁₆ oxide", "family": "amorphous oxide semiconductors", "design": {"base": "Sn", "second": "Ga", "second_percent": 18, "third": "In", "third_percent": 16, "fourth": null, "fourth_percent": 0}, "nominal_atomic_percent": {"Ga": 6.36, "In": 5.65, "O": 64.66, "Sn": 23.32}, "method": "One cell of this glass, which learned potentials quenched from the melt and DFT then relaxed. One cell's values scatter about the glass's. Springs kept the hot anions from pairing. So fast a quench leaves more disorder than a real glass has, and the composition may really crystallise or unmix. VASP then calculated the cells in r²SCAN+rVV10 at one k-point, without spin. A cell counts as relaxed if no force is over 0.15 eV/Å. A learned potential proposes how the ions follow a strain or a field, and directions in which it slides are pinned. That can leave one cell's modulus a fifth too high. The moduli are Voigt's averages, an upper bound. Neighbours are counted within 1.32 times the cation's usual distance to its three nearest anions, and their means are over the cations. The mean bond length averages each kind of bond's median. The formation energy is from the elements' crystals and molecules, whose runs had their own cutoff and k-meshes, with no correction. The electrons' responses are plain r²SCAN's. ε∞ is from our DFT code, by perturbation theory on a 3×3×3 mesh, with the cells as VASP had relaxed them. The ions' part of κ is VASP's, with Born charges from a finite field at one k-point. The spectrum is VASP's, of independent electrons on a 3×3×3 mesh, with the empty bands raised by HSE06's shift. Tauc's line is fitted where α is 30,000 to 200,000 per cm, and no gap is given where it ends well below the cells' lowest transitions. The index is at 633 nm, from our DFT code's ε∞, with that spectrum's dispersion.", "check_against_measurements": {"summary": "Against measurements on dense films and bulk glasses of oxides and oxynitrides, this method's mean error, and its root-mean-square error in a change, were: density 1% low and 5% (45 cases); Young's modulus 18% low and 21% (29 cases); index 1% high and 3% (34 cases); dielectric constant κ 3% low and 37% (76 cases); Tauc gap 13% low and 23% (31 cases, and 1 with no value). Over amorphous materials of all sorts, they were 1% high and 2% for 50 bond lengths, and 1% high and 13% for 53 coordination numbers. No formation energy or thermal conductivity was compared. Those cases had ε∞ from VASP's finite field at one k-point, so the index and κ with our DFT code's ε∞ haven't been compared with measurements.", "properties": {"density": {"bar": "met", "least_change_taken_as_resolved": "12%"}, "Young's modulus": {"bar": "missed, with an error in a change of 21% (23% among films), against a bar of 11% and 64% for predicting no change", "least_change_taken_as_resolved": "26%"}, "refractive index": {"bar": "missed, with an error in a change of 4.1% among films, against a bar of 3.5% and 19% for predicting no change", "least_change_taken_as_resolved": "7%"}, "dielectric constant κ": {"bar": "missed, with an error in a change of 37% (45% among films), against a bar of 15% and 90% for predicting no change", "least_change_taken_as_resolved": "57%"}, "mean bond length": {"bar": "missed, with an error in a change of 2.7% among films, against a bar of 2% and 22% for predicting no change", "least_change_taken_as_resolved": "4%"}, "mean coordination number": {"bar": "missed, with an error in a change of 13% (15% among films), against a bar of 10% and 69% for predicting no change", "least_change_taken_as_resolved": "17%"}}}, "atoms_in_the_cell": {"Ga": 6, "In": 6, "O": 64, "Sn": 23}, "density_g_per_cm3": 6.748, "youngs_modulus_gpa": 144.035, "mean_coordination": 5.886, "mean_bond_length_angstrom": 2.069, "formation_energy_ev_per_atom": -1.812, "static_dielectric_constant": 15.788, "refractive_index": 2.165, "bulk_modulus_gpa": 131.744, "shear_modulus_gpa": 54.65, "electronic_dielectric_constant": 4.434, "hse06_gap_between_levels_at_gamma_ev": 2.189, "failures": [], "structure_from_the_learned_potential": {"cubic_cell_side_angstrom": 10.623, "positions_angstrom": {"Ga": [[8.465, 5.683, 0.959], [4.777, 4.66, 1.088], [9.092, 6.746, 7.487], [7.703, 1.707, 5.245], [0.676, 0.07, 0.688], [0.362, 1.856, 5.133]], "In": [[5.971, 9.916, 5.401], [1.17, 5.69, 5.698], [1.216, 1.185, 8.27], [6.403, 10.007, 10.381], [0.48, 7.734, 2.786], [8.824, 10.403, 2.742]], "O": [[10.223, 6.576, 0.98], [4.829, 5.904, 8.232], [2.695, 5.136, 7.027], [2.282, 10.112, 7.861], [4.638, 8.544, 6.179], [10.25, 6.255, 4.153], [3.176, 4.53, 2.297], [0.724, 3.819, 1.346], [6.288, 4.94, 10.518], [9.405, 8.65, 3.853], [5.371, 3.515, 7.943], [1.733, 1.405, 10.372], [10.254, 10.356, 7.361], [9.881, 1.08, 1.402], [5.397, 5.548, 5.565], [5.606, 3.649, 2.645], [1.068, 1.451, 3.276], [6.734, 1.022, 8.975], [7.422, 6.023, 7.828], [3.397, 5.247, 10.475], [9.151, 2.717, 4.887], [4.053, 9.992, 10.014], [0.307, 2.524, 6.931], [2.14, 6.867, 1.941], [7.169, 0.831, 3.658], [10.239, 9.229, 1.529], [0.768, 3.868, 4.396], [6.005, 8.702, 8.648], [4.914, 0.441, 6.932], [5.441, 0.714, 1.118], [6.184, 2.761, 5.482], [3.139, 7.745, 8.066], [7.332, 9.336, 1.557], [3.482, 3.28, 4.649], [1.214, 4.431, 9.248], [4.299, 8.933, 2.529], [8.722, 8.017, 6.226], [8.019, 3.283, 7.828], [8.365, 9.73, 9.617], [7.782, 6.681, 2.498], [2.984, 6.324, 4.747], [2.258, 10.073, 1.532], [9.85, 1.901, 9.257], [1.854, 7.568, 10.225], [1.406, 9.133, 4.154], [7.544, 2.417, 0.518], [3.412, 1.718, 2.277], [7.884, 7.09, 10.452], [4.497, 2.898, 10.352], [2.167, 0.98, 5.471], [4.549, 0.575, 4.284], [9.217, 4.485, 10.102], [6.586, 8.327, 4.22], [5.1, 6.111, 2.425], [7.938, 5.234, 5.065], [7.661, 0.258, 6.371], [10.155, 7.366, 8.837], [0.824, 7.804, 6.494], [5.188, 7.707, 0.353], [9.858, 0.373, 4.699], [0.366, 9.699, 9.774], [3.005, 2.405, 7.873], [8.78, 4.185, 2.12], [10.078, 5.275, 6.916]], "Sn": [[10.034, 3.801, 8.284], [8.195, 7.159, 4.449], [8.555, 0.507, 8.217], [10.397, 9.298, 5.589], [3.424, 4.245, 8.692], [1.406, 5.601, 0.365], [6.183, 6.764, 9.373], [9.433, 4.4, 3.956], [6.713, 4.419, 6.647], [6.061, 7.898, 2.276], [6.513, 2.97, 9.556], [4.359, 4.984, 3.914], [9.508, 8.344, 10.488], [3.904, 1.942, 6.094], [1.962, 3.139, 2.847], [9.486, 2.854, 0.65], [3.622, 1.135, 0.308], [2.597, 0.018, 3.583], [3.967, 6.686, 6.541], [4.212, 9.484, 7.983], [5.517, 1.701, 2.827], [3.258, 8.289, 0.921], [1.277, 8.424, 8.421]]}}, "structure_relaxed_by_dft": {"cubic_cell_side_angstrom": 10.616, "positions_angstrom": {"Ga": [[8.449, 5.677, 0.954], [4.778, 4.654, 1.084], [9.086, 6.738, 7.481], [7.705, 1.704, 5.251], [0.676, 0.077, 0.693], [0.371, 1.858, 5.132]], "In": [[5.968, 9.907, 5.402], [1.17, 5.691, 5.693], [1.222, 1.175, 8.263], [6.403, 9.993, 10.378], [0.486, 7.73, 2.789], [8.818, 10.395, 2.739]], "O": [[10.217, 6.567, 0.983], [4.83, 5.893, 8.222], [2.693, 5.123, 7.017], [2.28, 10.097, 7.83], [4.633, 8.535, 6.17], [10.243, 6.252, 4.15], [3.161, 4.535, 2.29], [0.729, 3.807, 1.336], [6.299, 4.938, 10.514], [9.396, 8.643, 3.85], [5.365, 3.505, 7.929], [1.731, 1.417, 10.363], [10.245, 10.352, 7.355], [9.874, 1.09, 1.414], [5.393, 5.547, 5.556], [5.602, 3.651, 2.64], [1.073, 1.432, 3.275], [6.725, 1.019, 8.978], [7.415, 6.013, 7.826], [3.394, 5.251, 10.463], [9.146, 2.728, 4.898], [4.026, 9.981, 10.005], [0.316, 2.524, 6.931], [2.149, 6.867, 1.945], [7.176, 0.839, 3.649], [10.236, 9.222, 1.528], [0.772, 3.863, 4.388], [5.995, 8.698, 8.638], [4.91, 0.441, 6.93], [5.434, 0.702, 1.115], [6.165, 2.752, 5.478], [3.13, 7.73, 8.059], [7.327, 9.33, 1.567], [3.481, 3.288, 4.646], [1.211, 4.439, 9.239], [4.291, 8.924, 2.547], [8.709, 8.018, 6.221], [8.02, 3.274, 7.809], [8.36, 9.712, 9.605], [7.768, 6.667, 2.497], [2.976, 6.331, 4.739], [2.264, 10.073, 1.538], [9.839, 1.897, 9.257], [1.848, 7.573, 10.221], [1.397, 9.139, 4.161], [7.535, 2.409, 0.524], [3.415, 1.729, 2.269], [7.88, 7.095, 10.438], [4.497, 2.898, 10.349], [2.182, 0.989, 5.472], [4.558, 0.568, 4.275], [9.204, 4.485, 10.088], [6.577, 8.315, 4.223], [5.091, 6.115, 2.419], [7.932, 5.229, 5.066], [7.653, 0.252, 6.381], [10.155, 7.357, 8.833], [0.81, 7.795, 6.492], [5.187, 7.705, 0.354], [9.836, 0.381, 4.703], [0.374, 9.701, 9.761], [3.004, 2.402, 7.874], [8.778, 4.17, 2.123], [10.073, 5.262, 6.901]], "Sn": [[10.034, 3.796, 8.277], [8.185, 7.154, 4.446], [8.55, 0.509, 8.219], [10.382, 9.296, 5.585], [3.416, 4.241, 8.685], [1.41, 5.6, 0.371], [6.178, 6.761, 9.365], [9.43, 4.401, 3.956], [6.705, 4.416, 6.64], [6.055, 7.895, 2.279], [6.51, 2.966, 9.549], [4.346, 4.991, 3.904], [9.512, 8.335, 10.481], [3.921, 1.957, 6.097], [1.959, 3.129, 2.844], [9.477, 2.854, 0.647], [3.616, 1.135, 0.31], [2.612, 0.011, 3.595], [3.964, 6.679, 6.536], [4.206, 9.475, 7.975], [5.524, 1.703, 2.819], [3.256, 8.293, 0.92], [1.275, 8.419, 8.411]]}}, "run_times": ["r²SCAN response to a field in our DFT code, 4 runs (99 to 102 atoms): 28 to 32 s each on one H100."]}